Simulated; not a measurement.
{"formula": "BaSc2Si3O10", "space_group": "P2_1/m", "property": "electronic permittivity and Born charges", "method": {"name": "HSE06 perturbation theory, with the ions held, on the structure from r²SCAN", "program": "dft", "known_error": "In our tests of HSE06 on 19 crystals without moments, the electronic permittivity was typically 2% from the measured one, and at worst 35% too low."}, "notes": ["The indices and the reflectance, at normal incidence, hold well below the gap and above the vibrations, and the polarisability is by Clausius and Mossotti's relation. A single permittivity is a mean over directions, and the single index and the reflectance follow from the mean electronic permittivity. The principal indices are listed lowest first, and the birefringence is their spread.", "Tensors have x along a and y in the plane of a and b, and a Born tensor is that of the atom at its site's listed position, with a row for each direction of the field. An element's sites are numbered in the structure's order.", "The structure's stability wasn't tested in HSE06.", "The remaining notes are on the crystal's structure and ground state.", "The gap in r²SCAN is typically 20 to 30% too narrow, by our tests."], "structure": {"cell": {"a": 5.281, "b": 11.948, "c": 6.602, "beta": 107.19}, "sites": [["Ba", "2e", 0.2396, 0.25, 0.4758], ["Sc", "4f", 0.1518, 0.6018, 0.1777], ["Si", "2e", 0.427, 0.25, 0.0121], ["Si", "4f", 0.3028, 0.5537, 0.7104], ["O", "2e", 0.1238, 0.25, 0.8614], ["O", "2e", 0.6539, 0.25, 0.8928], ["O", "4f", 0.102, 0.5424, 0.8577], ["O", "4f", 0.1482, 0.6116, 0.4865], ["O", "4f", 0.4566, 0.0608, 0.6989], ["O", "4f", 0.4587, 0.1424, 0.1686]], "relaxed_in": "r²SCAN", "starting_structure": "a measured one from the Crystallography Open Database"}, "values": {"electronic_permittivity": 3.09, "refractive_index": 1.76, "principal_refractive_indices": [1.741, 1.754, 1.78], "birefringence": 0.039, "reflectance_below_the_gap": 0.076, "electronic_polarisability_Å3_per_formula_unit": 19.5, "electronic_permittivity_tensor": [[3.13, 0, -0.05], [0, 3.03, 0], [-0.05, 0, 3.12]], "born_charges_e": [{"site": "Ba", "mean": 2.71, "tensor": [[2.73, 0, -0.17], [0, 2.85, 0], [-0.17, 0, 2.55]]}, {"site": "Sc", "mean": 3.69, "tensor": [[3.88, 0.08, -0.09], [0.03, 3.43, 0], [-0.16, 0.05, 3.77]]}, {"site": "Si1", "mean": 3.35, "tensor": [[3.32, 0, 0.16], [0, 3.28, 0], [-0.14, 0, 3.43]]}, {"site": "Si2", "mean": 3.41, "tensor": [[3.33, -0.2, -0.16], [0.14, 3.34, -0.01], [0.09, -0.29, 3.55]]}, {"site": "O1", "mean": -2.02, "tensor": [[-2.44, 0, -0.37], [0, -1.88, 0], [-0.41, 0, -1.72]]}, {"site": "O2", "mean": -2.05, "tensor": [[-2.34, 0, 0.36], [0, -2.21, 0], [0.49, 0, -1.59]]}, {"site": "O3", "mean": -2.09, "tensor": [[-2.17, -0.41, 0.52], [-0.4, -1.78, -0.19], [0.49, -0.22, -2.3]]}, {"site": "O4", "mean": -2.09, "tensor": [[-1.74, 0.23, 0.2], [0.22, -1.58, 0.22], [0.1, 0.36, -2.96]]}, {"site": "O5", "mean": -2.0, "tensor": [[-2.35, -0.6, -0.33], [-0.57, -2.18, -0.02], [-0.27, -0.04, -1.48]]}, {"site": "O6", "mean": -1.92, "tensor": [[-1.59, 0.34, -0.12], [0.42, -2.25, 0.69], [-0.14, 0.62, -1.92]]}]}, "ground_state": {"method": "r²SCAN", "program": "dft", "energy_above_hull_meV_per_atom": 0, "magnetic_order": "none"}, "run_times": {"this_property": ["HSE06 single point (32 atoms, 8 k-points): 21 s on 16 vCPUs (AMD EPYC).", "HSE06 DFPT permittivity and Born charges with their ground state (32 atoms, 8 k-points): 7.2 min on 16 vCPUs (AMD EPYC).", "Together these used 2.0 vCPU-hours."]}}